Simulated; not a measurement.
{"formula": "CsPuTeO6", "space_group": "Imma", "property": "magnetic ground state among collinear orders", "method": {"name": "r²SCAN", "program": "dft", "known_error": "On compounds of Ce, Yb and the actinides in our tests, it told rightly whether a magnet has a net moment or is an antiferromagnet in 29 of 41, and gave moments to 30 of 43 that have no magnetic order."}, "notes": ["The moments are spins alone, and a site's is that within a sphere whose radius is about 0.4 of its atom's shortest bond.", "A label such as O2 counts that element's sites, in the structure's order.", "The values with spin–orbit coupling rest on a further run, with no atom moved and the spins started along c. All the others leave it out. A small change in an actinide's spin doesn't show that the coupling matters little.", "A partly filled 5f shell has several states in r²SCAN, and a calculation can end in one that is up to 0.1 eV per atom above the lowest, with another gap and another ranking of the magnetic orders.", "The moments on plutonium are the spins alone, without the orbital moment, which opposes the spin and is usually as large or larger. The real moments on plutonium, and their order, may be quite different, or they may vanish.", "r²SCAN puts the filled 5f levels of plutonium too high and the empty ones too low, so the real gap may be much wider than r²SCAN's, as it was by 1.5 to 2 eV in our tests of three dioxides."], "caution": "Some of these results are doubtful; see the notes after them.", "values": {"magnetic_order": "antiferromagnetic", "kind_of_order_is_decided_in_this_method": true, "net_moment_μB_per_formula_unit": 0.0, "site_moments_μB": {"Pu": [2.72, -2.72], "O2": [0.1, -0.1]}, "with_spin_orbit": {"sizes_of_spin_moments_μB": {"Pu": 2.52}}, "without_it_on_the_same_k_points": {"sizes_of_spin_moments_μB": {"Pu": 2.72}}, "list_of_orders": [{"order": "the ground state's order (spins opposed in none of the Pu–Pu pairs at 3.87 Å, half at 6.54 Å and all at 7.36 Å)", "energy_meV_per_magnetic_atom": -11.2}, {"order": "parallel spins", "energy_meV_per_magnetic_atom": 0}, {"order": "spins opposed in all of the Pu–Pu pairs at 3.87 Å, half at 6.54 Å and all at 7.36 Å", "energy_meV_per_magnetic_atom": 0.6}, {"order": "spins opposed in half of the Pu–Pu pairs at 3.87 Å, half at 6.54 Å and all at 7.36 Å", "energy_meV_per_magnetic_atom": 1.8}]}, "structure": {"cell": {"a": 7.36, "b": 7.74, "c": 10.811}, "sites": [["Cs", "4e", 0, 0.25, 0.6172], ["Pu", "4a", 0, 0, 0], ["Te", "4c", 0.25, 0.25, 0.25], ["O", "4e", 0, 0.25, 0.3104], ["O", "4e", 0, 0.25, 0.9281], ["O", "16j", 0.2043, 0.0726, 0.1306]], "relaxed_in": "r²SCAN", "starting_structure": "a calculated one from the Alexandria database"}, "ground_state": {"method": "r²SCAN", "program": "dft", "energy_above_hull_meV_per_atom": 0}, "notes_on_the_results": {"notes": ["By their coarse meshes of k-points, the list's energies can be several meV off.", "Spins are parallel out to 3.87 Å, and opposed in half of the Pu–Pu pairs at 6.54 Å and in all at 7.36 Å. The spins form alternating (101) layers, 6.1 Å apart.", "This is the lowest state found from nine collinear starts. The list's distances and energies, per Pu, are from rougher runs with fewer k-points, on the structure relaxed from parallel spins. With the two compared states relaxed and with the full k-points, this state lies 13.2 meV per Pu below parallel spins. The list leaves out further states, from +2.3 up.", "In its magnetic order, a distortion shifts atoms by up to 0.02 Å, which is averaged out in the structure that is given.", "The ground state's band edges weren't searched for again with spin–orbit coupling, so its gap with that may be too wide."]}}